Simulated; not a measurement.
{"formula": "TlAgTe", "space_group": "Pnma", "property": "refractive index and optical absorption", "method": {"name": "r²SCAN+rVV10 by independent particles, moved to HSE06's gap, without excitons, local fields, phonons or spin–orbit coupling", "program": "dft", "known_error": "In our tests on 54 crystals with direct gaps over 1.2 eV, it missed the refractive index measured below the gap by 3% on average, while Abbe numbers were about a quarter too high, and absorption near the edge was often only half the measured."}, "notes": ["If p, d or f levels of Tl and Te form a band edge, spin–orbit coupling mixes them, which can brighten a weak or forbidden transition, though not one that parity forbids, and can shrink the spread between polarisations.", "The onsets share the error of HSE06's gap. In our tests on 56 compounds of Tl, Pb or Bi, HSE06 without spin–orbit coupling missed the measured gap by 0.5 eV on average, and was usually too wide.", "Coordinates of k are in the reciprocal axes of the conventional cell.", "The remaining notes are on the crystal's structure and ground state.", "r²SCAN+rVV10 puts Cu's and Ag's filled d levels too high, so such a compound's gap is typically 0.6 to 1.1 eV too narrow, and can close.", "With spin–orbit coupling a gap in r²SCAN+rVV10 is usually too narrow, so it needn't be nearer the real one than the gap without."], "caution": "Some of these results are doubtful; see the notes after them.", "values": {"refractive_index_at_long_wavelengths": 3.78, "electronic_permittivity": 14.3, "refractive_index_at_589_nm": 4.96, "refractive_index_at_589_nm_by_polarisation": {"along a": 5.24, "along b": 5.16, "along c": 4.49}, "birefringence_at_long_wavelengths": 0.265, "birefringence_at_589_nm": 0.758, "abbe_number": null, "onset_of_direct_absorption_at_1_per_μm_eV": 1.31, "onset_above_band_gap_eV": 0.23, "onset_of_direct_absorption_at_10_per_μm_eV": 1.71, "direct_absorption_at_589_nm_per_μm": 34, "efficiency_of_an_ideal_solar_cell_0.5_μm_thick_by_direct_absorption_percent": 26.4}, "structure": {"cell": {"a": 8.696, "b": 4.885, "c": 7.823}, "sites": [["Tl", "4c", 0.0144, 0.25, 0.1761], ["Ag", "4c", 0.335, 0.25, 0.916], ["Te", "4c", 0.1842, 0.25, 0.6013]], "relaxed_in": "r²SCAN+rVV10", "starting_structure": "a measured one from the Crystallography Open Database"}, "ground_state": {"method": "r²SCAN+rVV10", "program": "dft", "energy_above_hull_meV_per_atom": 0, "magnetic_order": "none"}, "notes_on_the_results": {"notes": ["Every transition is moved up by 0.27 eV, which makes the least direct gap 1.21 eV, as in HSE06. The band gap in HSE06 is 1.09 eV, and without phonons nothing is absorbed between the two.", "The transition across r²SCAN+rVV10's least direct gap, at a point near k = (0.21, 0, 0), is weak: its Kane energy 2|p|²/m is 0.30 eV, as a mean over polarisations (0.90 along a, 0.00 along b and 0.00 along c). The first transition at that point whose mean Kane energy is 1 eV or more lies 0.53 eV higher.", "Some polarisation reaches 1 per μm at 1.26 eV, and at 1.35 eV all of them do, a spread of 0.09 eV. By axis, it is first reached at 1.26 eV along a, 1.35 eV along b and 1.28 eV along c.", "Up to 8 eV, the mean ε₂, smoothed, has peaks of 18 at 2.3 eV and 21 at 3.2 eV.", "Light of 589 nm lies above the direct gap, so the index there is the real part of a complex one, which we haven't tested and which can change fast with the wavelength. The mean index doesn't rise from 656 nm to 486, where it is 5.03 and 4.04, so it has no Abbe number.", "Sunlight (AM1.5G) offers 44.5 mA/cm² above the band gap of 1.09 eV, of which a film 500 nm thick on a mirror, with no reflection at its front, absorbs 36.4 by direct transitions. With only the radiative loss of a perfect absorber with that gap, a film's efficiency would be 26.4%.", "Spin–orbit coupling, which is left out, narrows the least direct gap by 0.28 eV, and may move the onsets by as much."]}, "run_times": {"this_property": ["HSE06 single point with band energies (12 atoms, 54 k-points, bands at 12 k-points): 57 s on 16 vCPUs (AMD EPYC).", "HSE06 single point (12 atoms, 54 k-points): 2.4 min on 16 vCPUs (AMD EPYC).", "r²SCAN+rVV10 single point with independent-particle optics, 2 runs (12 atoms, 108 k-points): 38 s (1 k-point for the optics, 19 empty bands) and 13 min (60 empty bands) on 4 vCPUs (AMD EPYC).", "Together these used 1.8 vCPU-hours."]}}